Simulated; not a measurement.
{"formula": "CaMgAmNbO6", "space_group": "Pc", "property": "electric field gradients and quadrupole couplings", "method": {"name": "r²SCAN", "program": "dft", "known_error": "In our tests on 74 crystals, none a known magnet or with a U, 83 quadrupole couplings lay typically 10% from the measured ones, but small ones can be far off, and in four salts with nearly degenerate d orbitals Fe's Mössbauer splittings were mostly 1.6 to 3 times too large."}, "notes": ["The gradients are for atoms at rest. Vzz is the tensor's principal value of largest size. A coupling is the size of eQVzz/h, for the isotope's tabulated quadrupole moment Q (Stone, IAEA, INDC(NDS)-0833, 2021). A site's number counts its element's sites in the structure's order.", "Spin–orbit coupling is left out, which can move the gradients at and beside Am. In our tests it moved some heavy elements' by next to nothing, and Bi's in Bi₂Se₃ by over half.", "The gradients are those of the magnetic state, whose order, uneven filling of the orbitals or slight distortion can give a site a gradient or an asymmetry that the structure's symmetry forbids. Where it makes a site's atoms differ, the largest is given. An NQR line leaves out the hyperfine field of that order, which would split it.", "The remaining notes are on the crystal's structure and ground state.", "Nearly all the compounds of Am from which the hull is built are copies of like elements' compounds, so a missing competing phase is likelier than usual.", "A partly filled 5f shell has several states in r²SCAN, and a calculation can end in one that is up to 0.1 eV per atom above the lowest, with another gap and another ranking of the magnetic orders. In our tests against measurement, r²SCAN bound trivalent americium too weakly, by about 0.8 eV for each Am atom, and tetravalent by 0.4. So it can make americium divalent where it really isn't.", "The ground state's moments on americium are the spins alone, without the orbital moments that spin–orbit coupling brings. In trivalent americium, the usual kind, the orbital moment cancels the spin, so americium may really have no moment.", "r²SCAN puts the filled 5f levels of americium too high and the empty ones too low, so the real gap may be much wider than r²SCAN's, as it was by 1.5 to 2 eV in our tests of three dioxides.", "The ground state's two gaps alone don't show whether spin–orbit coupling has inverted the bands.", "With spin–orbit coupling a gap in r²SCAN is usually too narrow, unless the bands are inverted, so it needn't be nearer the real one than the gap without.", "r²SCAN can choose the wrong magnetic order, or give one to a crystal that really has none."], "caution": "Some of these results are doubtful; see the notes after them.", "structure": {"cell": {"a": 5.48, "b": 5.63, "c": 9.536, "beta": 124.89}, "sites": [["Ca", "2a", 0, 0.199, 0], ["Mg", "2a", 0.2414, 0.2487, 0.7504], ["Am", "2a", 0.483, 0.2973, 0.4972], ["Nb", "2a", 0.7406, 0.2481, 0.2488], ["O", "2a", 0.0864, 0.0572, 0.2969], ["O", "2a", 0.4021, 0.4371, 0.2104], ["O", "2a", 0.5088, 0.0524, 0.7026], ["O", "2a", 0.5841, 0.2773, 0.0055], ["O", "2a", 0.8943, 0.2158, 0.4961], ["O", "2a", 0.9804, 0.4591, 0.7986]], "relaxed_in": "r²SCAN", "starting_structure": "a guess, made by putting other elements into another crystal's structure, with its cell estimated from like compounds, by learned potentials and a fit to DFT's volumes"}, "values": {"sites": {"Ca": {"Vzz_1e21_V_per_m2": -2.42, "asymmetry": 0.53, "isotope": "43Ca", "quadrupole_coupling_size_MHz": 2.39, "highest_NQR_line_MHz": 0.497}, "Mg": {"Vzz_1e21_V_per_m2": -0.36, "asymmetry": 0.23, "isotope": "25Mg", "quadrupole_coupling_size_MHz": 1.74, "highest_NQR_line_MHz": 0.517}, "Am": {"Vzz_1e21_V_per_m2": null}, "Nb": {"Vzz_1e21_V_per_m2": 1.5, "asymmetry": 0.74, "Vzz_axis": "at 72° to its shortest bond (to O)", "isotope": "93Nb", "quadrupole_coupling_size_MHz": 11.6, "highest_NQR_line_MHz": 1.85}, "O1": {"Vzz_1e21_V_per_m2": -0.9, "asymmetry": 0.98, "isotope": "17O", "quadrupole_coupling_size_MHz": 0.557, "highest_NQR_line_MHz": 0.148}, "O2": {"Vzz_1e21_V_per_m2": 2.72, "asymmetry": 0.33, "isotope": "17O", "quadrupole_coupling_size_MHz": 1.68, "highest_NQR_line_MHz": 0.494}, "O3": {"Vzz_1e21_V_per_m2": -0.82, "asymmetry": 0.61, "isotope": "17O", "quadrupole_coupling_size_MHz": 0.509, "highest_NQR_line_MHz": 0.143}, "O4": {"Vzz_1e21_V_per_m2": 1.44, "asymmetry": 0.18, "isotope": "17O", "quadrupole_coupling_size_MHz": 0.892, "highest_NQR_line_MHz": 0.266}, "O5": {"Vzz_1e21_V_per_m2": -0.85, "asymmetry": 0.98, "isotope": "17O", "quadrupole_coupling_size_MHz": 0.524, "highest_NQR_line_MHz": 0.139}, "O6": {"Vzz_1e21_V_per_m2": 2.47, "asymmetry": 0.54, "isotope": "17O", "quadrupole_coupling_size_MHz": 1.53, "highest_NQR_line_MHz": 0.436}}}, "ground_state": {"method": "r²SCAN", "program": "dft", "energy_above_hull_meV_per_atom": 16, "magnetic_order": "ferromagnetic"}, "notes_on_the_results": {"notes": ["In 10²¹ V/m², Vzz comes out as −30.9 (asymmetry 0.34) at Am. That isn't given as a value, since the f shell may be partly filled, and this calculation can't be relied on for which of its orbitals are filled.", "By Löwdin's projections, Nb's d orbitals hold 3.08 electrons, and dxy + dx²−y² − (dxz + dyz)/2 − dz² is +0.02, with z along the axis of Vzz. These counts move charge from anions to cations, so they compare only between sites with like neighbours, and to about 0.03 electron. A positive imbalance makes Vzz more positive, but uneven p orbitals, which aren't counted, often outweigh it.", "Where the asymmetry is near 1, Vzz's sign and axis say little."]}, "run_times": {"this_property": ["r²SCAN single point with electric field gradients (20 atoms, 192 k-points, spin-polarised): 97 s on 16 vCPUs (Intel Xeon).", "r²SCAN single point (20 atoms, 192 k-points, spin-polarised): 1.8 min on 16 vCPUs (Intel Xeon).", "Together these used 54 vCPU-minutes."]}}